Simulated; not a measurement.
{"formula": "ScTi3Co4", "space_group": "P4/mmm", "property": "plasma frequency and Fermi velocity", "method": {"name": "r²SCAN", "program": "The DFT code and BoltzTraP2 26.3.1", "known_error": "In our tests on 28 metals, its plasma frequencies missed the measured ones by 13% in the median and were mostly too high, most of all in the magnets Fe and FeSn, at 1.7 and 2.6 times the measured."}, "notes": ["BoltzTraP2 interpolated the bands from 432 irreducible k-points. The sums over the Fermi surface are at 300 K, without spin–orbit coupling. The plasma frequency is Drude's, unscreened. All electrons are taken to have one mean free path λ, which isn't calculated. Correlations that make electrons heavier are left out.", "These are the figures of the magnetic order that is given, and can change much with that order.", "The remaining notes are on the crystal's structure and ground state.", "r²SCAN puts the magnetic metals Cr, Fe and Co too low in energy beside many of their compounds, so one that has been made can seem unstable, most of all where that element is among its competing phases.", "r²SCAN can give a metal moments that are too large, or that the real one lacks, and can choose the wrong order."], "values": {"plasma_frequency_eV": 4.14, "rms_fermi_velocity_1e5_m_per_s": 4.49, "resistivity_times_mean_free_path_1e-16_ohm_m2": 13.4, "lowest_plasma_frequency_eV": 4.11, "highest_plasma_frequency_eV": 4.19, "resistivity_times_mean_free_path_along_best_axis_1e-16_ohm_m2": 13.4, "resistivity_times_mean_free_path_along_worst_axis_1e-16_ohm_m2": 13.4, "spin_polarisation_of_current_percent": 67}, "structure": {"cell": {"a": 4.278, "c": 6.058}, "sites": [["Sc", "1a", 0, 0, 0], ["Ti", "1b", 0, 0, 0.5], ["Ti", "1c", 0.5, 0.5, 0], ["Ti", "1d", 0.5, 0.5, 0.5], ["Co", "4i", 0, 0.5, 0.261]], "relaxed_in": "r²SCAN", "starting_structure": "a calculated one from the Alexandria database"}, "ground_state": {"method": "r²SCAN", "program": "dft", "energy_above_hull_meV_per_atom": 18, "magnetic_order": "ferromagnetic"}, "notes_on_the_results": {"notes": ["The plasma frequency is 4.11 eV in the ab plane and 4.19 along c, with a root mean square of 4.14.", "The mean plasma frequency is 3.78 eV for the majority spin and 1.69 eV for the minority spin, which add in squares. In these sums the two spins have 0.36 and 0.09 states per eV and atom, with root-mean-square velocities of 4.58 and 4.11 × 10⁵ m/s. With one relaxation time, the current's spin polarisation is 67%, in favour of the majority spin."]}, "run_times": {"this_property": ["r²SCAN single point with band energies, 5 runs (8 atoms, 768 k-points, spin-polarised): from 11 s (bands at 75 k-points) to 24 s (bands at 320 k-points) on 16 vCPUs (AMD EPYC), summing to 84 s.", "BoltzTraP2, band interpolation and Boltzmann transport, 3 runs (8 atoms, 13 bands): from 7 s (180 irreducible k-points) to 10 s (432 irreducible k-points) on 4 vCPUs (AMD EPYC), summing to 25 s.", "Together these used 24 vCPU-minutes."]}}